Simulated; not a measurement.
{"formula": "Hf4C2SbTe", "space_group": "P-6m2", "property": "optical response and colour of a metal", "method": {"name": "r²SCAN", "program": "dft", "known_error": "In our tests on 21 metals, its reflectance near 633 nm missed the measured one by 4 percentage points in the median, but by 19 to 28 in copper, TiN and AuAl₂, and in an earlier test by 38 in VN."}, "notes": ["The spectrum is that of independent particles, without local fields or spin–orbit coupling. The free electrons' damping isn't calculated, but taken as 0.1 eV. The transitions between bands are smeared by 0.1 eV, and their lifetimes, which would smooth peaks and dips, are left out.", "A reflectance is a flat surface's at normal incidence, and the colour is that of its mirror reflection in daylight. They and ε are means over polarisations. The film is free-standing and has that mean ε, and the sunlight is AM1.5G. The sphere is far smaller than the wavelength, and a value for a range is a mean over photon energy.", "The lowest plasmon is taken as the first energy at which ε₁ rises through zero with an ε₂ under 2, or under 5 if that zero is sharp. The strongest peak of energy loss can lie far higher. Over 8 eV ε₁ often grazes zero, so the plasmon can be many eV wide, and another zero could have counted. Its energy hasn't been tested against measurement."], "structure": {"cell": {"a": 3.478, "c": 13.331}, "sites": [["Hf", "2g", 0, 0, 0.3398], ["Hf", "2h", "1/3", "2/3", 0.164], ["C", "2i", "2/3", "1/3", 0.252], ["Sb", "1a", 0, 0, 0], ["Te", "1d", "1/3", "2/3", 0.5]], "relaxed_in": "r²SCAN", "starting_structure": "a calculated one from the Open Quantum Materials Database"}, "values": {"unscreened_plasma_energy_of_free_electrons_eV": 3.82, "least_unscreened_plasma_energy_over_polarisations_eV": 2.72, "polarisation_of_plasmon_and_onset": "across c", "lowest_plasmon_eV": 19.43, "interband_onset_eV": null, "reflectance_percent": {"450 nm": 38, "550 nm": 47, "633 nm": 55, "650 nm": 55}, "permittivity_at_633_nm": {"ε1": -2.4, "ε2": 15}, "interband_ε2": {"0.5 eV": 39, "0.75 eV": 43, "1 eV": 36, "1.25 eV": 24, "1.5 eV": 23, "2 eV": 14, "3 eV": 10, "5 eV": 11}, "plasmonic_quality_−ε1/ε2_at_633_nm": 0.15, "colour_CIELAB": {"L*": 75, "a*": 4, "b*": 11, "C*": 12}, "sunlight_absorbed_by_an_opaque_piece_percent": 46, "daylight_through_a_10_nm_film_percent": 35, "width_of_hyperbolic_range_eV": 0.0, "absorption_of_a_small_sphere_in_water_um2_per_um3": {"400 to 700 nm": 19, "700 to 1350 nm": 5.5}, "mean_interband_ε2_from_800_to_2500_nm": 33}, "ground_state": {"method": "r²SCAN", "program": "dft", "energy_above_hull_meV_per_atom": 39, "magnetic_order": "none"}, "notes_on_the_results": {"notes": ["The free electrons' plasma energy is 3.82 eV (4.3 across c and 2.7 along c). The plasmon is given for light polarised across c, where the crystal conducts best. That polarisation's ε₁ first rises through zero at 0.68 eV, but with an ε₂ of 50 that is too damped to count as a plasmon. The lowest zero that is sharp, or has little loss, is the plasmon at 19.43 eV.", "Up to 8 eV, the mean ε₂ of the transitions between bands has a local peak of 13 at 4.7 eV. For light polarised across c, the ε₂ of the transitions between bands is already over 1 at 0.3 eV, the lowest energy that is looked at, so no onset is given. A clear window, in which it stays under 1 just above the plasmon, is looked for only where the plasmon lies under 5 eV.", "At 633 nm, by axis, ε is −7.1 + 16i across c and 7.1 + 15i along c. Depending on the polarisation, it reflects 60% across c and 43% along c, a contrast of 17 points.", "The absorption of a small sphere of it in water has no strong, clear peak between 0.5 and 5 eV, but rises to 42 μm² per μm³ by 5 eV. The sphere's plasmon needs ε₁ near −3.5 and a small ε₂.", "From 0.81 eV to 2.49 eV, ε₁ is negative for one polarisation and positive for another, and that is the widest of several such stretches. But to count as hyperbolic it has to be larger in size than ε₂ in both, and no such range is 0.05 eV wide. Within that stretch it comes nearest at 2.04 eV, where ε is −6.4 + 13i across c and 7.5 + 15i along c."]}, "run_times": {"this_property": ["r²SCAN single point with independent-particle optics (8 atoms, 588 k-points, 135 bands, k·p interpolation between the k-points): 1.8 min on 4 vCPUs (AMD EPYC)."]}}